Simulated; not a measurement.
{"property": "how strain changes a point defect's energies", "host": "B2 RuAl", "formula": "RuAl", "defect": "Nb on a site of Ru", "symbol": "Nb_Ru", "method": "Plane-wave PAW DFT, in a supercell of 128 sites with 6×6×6 k-points, Methfessel–Paxton smearing of 0.2 eV and the defect's own symmetry, at 0 K and without vibrations, dispersion or spin–orbit coupling. It started on that site and was rattled and relaxed, and no other site was searched. PBEsol relaxed the atoms to 0.005 eV/Å without strain, and to 0.01 at each strain of the series. r²SCAN and RPBE each moved the atoms again, without strain. Each method has its own lattice and elastic constants, and its cutoff's middle is 390 eV in PBEsol, 450 eV in r²SCAN and 390 eV in RPBE. Each relaxed cell was searched for lower electronic states of that symmetry. A strained one starts from the unstrained structure and magnetic order, so another form may come lower under strain. Dipoles come from the stress less the perfect supercell's, averaged over the defect's own symmetry.", "known_error": "On about 4×4×4 k-points the main method (PBEsol, or RPBE in Fe, Co and Ni) missed 63 measured volumes of solutes and vacancies in elemental metals by just over 25% of their mean size on average, with every clear sign right, which narrowly fails a mark that was set beforehand. It was worst in iron and for both vacancies that were checked, whose contractions came out about twice the measured ones. No compound was checked. The series' departures from straight lines depend on the k-mesh, and are unsure.", "definitions": "Strain and stress are positive in tension. The conventional cell's a lies along x and its b in the plane of x and y, and tensors are listed as xx, yy, zz, yz, xz and xy. The elastic dipole is minus the formation energy's slope in the strain, with the atoms' chemical potentials fixed. The relaxation volume is that energy's slope in the pressure, where 1 Å³ is 6.24 meV/GPa. It's the crystal's change of volume at a fixed number of sites. An atom's listed neighbours are only its nearest, and may leave out bonds that are over about a tenth longer. Under biaxial strain the crystal is a film on the named plane with a free face, and under uniaxial stress a bar along the named direction with free sides, both by linear elasticity.", "notes": [], "host_crystal": {"space_group": "Pm-3m", "a_b_c_Å": {"PBEsol": [2.976, 2.976, 2.976], "r²SCAN": [2.983, 2.983, 2.983], "RPBE": [3.021, 3.021, 3.021]}, "volume_per_atom_Å3": {"PBEsol": 13.18, "r²SCAN": 13.27, "RPBE": 13.79}, "bulk_modulus_GPa": {"PBEsol": 219, "r²SCAN": 221, "RPBE": 194}, "elastic_constants_in_PBEsol_GPa": {"C11": 337, "C12": 160, "C44": 136}}, "structure_in_PBEsol": {"point_group_within_0.04_Å": "m-3m", "in_words": "One Nb has 8 Al at 2.75 Å and 6 Ru at 2.84 Å, and lies on a site of Ru, which in the perfect crystal has 8 neighbours at a mean 2.58 Å.", "nearest_atoms_Å": ["Nb 0.00 0.00 0.00", "Al 1.59 1.59 1.59", "Al -1.59 1.59 1.59", "Al 1.59 1.59 -1.59", "Al -1.59 1.59 -1.59", "Al -1.59 -1.59 1.59", "Al 1.59 -1.59 1.59", "Al -1.59 -1.59 -1.59", "Al 1.59 -1.59 -1.59", "Ru 0.00 0.00 2.84", "Ru 2.84 0.00 0.00", "Ru -2.84 0.00 0.00", "Ru 0.00 0.00 -2.84", "Ru 0.00 2.84 0.00", "Ru 0.00 -2.84 0.00"]}, "Bader_charges_and_volumes_in_PBEsol": "Nb +0.62 e and 14.9 Å³; the perfect host's Al +1.95 e and 5.3 Å³; the perfect host's Ru -1.95 e and 21.1 Å³", "elastic_dipole_eV": {"PBEsol": [9.4, 9.4, 9.4, 0.0, 0.0, 0.0], "r²SCAN": [10.0, 10.0, 10.0, 0.0, 0.0, 0.0], "RPBE": [8.7, 8.7, 8.7, 0.0, 0.0, 0.0]}, "relaxation_volume_Å3": {"PBEsol": 6.8, "r²SCAN": 7.3, "RPBE": 7.2}, "slopes_of_the_formation_energy": {"meV_per_%_of_biaxial_strain": {"(0 0 1)": {"PBEsol": -98, "r²SCAN": -108, "RPBE": -93}}, "meV_per_%_of_strain_under_uniaxial_stress": {"[1 0 0]": {"PBEsol": -33, "r²SCAN": -37, "RPBE": -32}}}, "agreement_of_the_methods": "Each of the defect's volumes and slopes has 3 methods. Of the 3 that aren't close to zero, they agree on every sign, and their range is a median 14% of the largest size.", "series_in_PBEsol": {"hydrostatic_pressure": {"volume_change_%": [-1.5, 0.0, 1.5], "pressure_GPa": [3.41, 0.0, -3.17], "defect": {"change_in_formation_energy_meV": [142, 0, -139], "mean_distance_from_Nb_to_its_8_nearest_Al_Å": [2.734, 2.75, 2.766]}}, "biaxial_strain_on_(0 0 1)": {"strain_%": [-2.0, -1.0, 0.0, 1.0, 2.0], "stress_GPa": [-7.35, -3.56, 0.0, 3.35, 6.53], "volume_change_per_unit_strain": 1.05, "defect": {"change_in_formation_energy_meV": [185, 96, 0, -101, -205], "mean_distance_from_Nb_to_its_8_nearest_Al_Å": [2.727, 2.739, 2.75, 2.762, 2.774]}}, "uniaxial_stress_along_[1 0 0]": {"strain_%": [-1.0, 0.0, 1.0], "stress_GPa": [-2.4, 0.0, 2.28], "volume_change_per_unit_strain": 0.36, "defect": {"change_in_formation_energy_meV": [32, 0, -35], "mean_distance_from_Nb_to_its_8_nearest_Al_Å": [2.746, 2.75, 2.754]}}}, "run_times": ["PBEsol relaxation, in the DFT code (128 atoms): 26 s on 32 vCPUs (AMD EPYC).", "PBEsol relaxation and search for lower states of the perfect supercell, in the DFT code (128 atoms): 69 s on 32 vCPUs (AMD EPYC).", "PBEsol relaxation and search for lower states, in the DFT code (128 atoms): 485 s on 32 vCPUs (Intel Xeon).", "PBEsol relaxations and searches for lower states under strain of the perfect supercell, in the DFT code, 3 runs (128 atoms): 167 to 805 s each on 32 vCPUs (AMD EPYC).", "PBEsol relaxations and searches for lower states under strain, in the DFT code, 3 runs (128 atoms): 1,768 to 3,887 s each on 32 vCPUs (Intel Xeon).", "r²SCAN relaxation and search for lower states of the perfect supercell, in the DFT code (128 atoms): 114 s on 32 vCPUs (AMD EPYC).", "r²SCAN relaxation and search for lower states, in the DFT code (128 atoms): 4,141 s on 32 vCPUs (Intel Xeon).", "RPBE relaxation and search for lower states of the perfect supercell, in the DFT code (128 atoms): 80 s on 32 vCPUs (AMD EPYC).", "RPBE relaxation and search for lower states, in the DFT code (128 atoms): 581 s on 32 vCPUs (Intel Xeon)."]}